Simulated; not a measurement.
{"formula": "YVO4", "space_group": "Cmcm", "property": "point defect", "of": {"defect": "Cl on O's site", "site": ["O", "8f", 0, 0.2555, 0.0582]}, "method": {"name": "HSE06 supercell at one k-point, with the atoms held where r²SCAN left them after a search in PBEsol, and corrected for its size", "program": "VASP 6.6.1, with our DFT code for the band gap and the permittivities, and pydefect 0.10.1 for the correction"}, "notes": ["Charges from +1 to −1 were calculated, in a supercell of 72 atoms whose images lie 9.7 Å apart. There, at one mean-value k-point, away from Γ, VASP relaxed eleven defect structures with PBEsol, and then, with r²SCAN, the best at each charge that the defect held. A relaxation stops, often at its first step in the second functional, once it is predicted to gain under 4 meV more in the first or 8 meV in the second, and that gain is counted. One that runs out of steps may have up to 50 meV left. The size correction (after Kumagai and Oba) uses a static permittivity of 9.8 to 16.8 by axis. Of two sites it is on the one that is lowest at a charge of +1, by 0.19 eV in PBEsol. Its other charges were started only there, and on another site its levels may differ.", "Each charge's spin was chosen at a k-point that splits degenerate levels, and in PBEsol unless another came close there, so a higher one may be the true one. Only the nearest neighbours are listed, so longer bonds may be left out.", "In such a compound of V, HSE06's gap may be too wide as well as too narrow, and the levels' depths err with it.", "The remaining notes are on the crystal's structure and ground state.", "In our tests on thirteen oxides of pentavalent V, the gap in r²SCAN was from 13% narrower than the measured one to 30% wider, and more often wider."], "caution": "Some of these results are doubtful; see the notes after them.", "values": {"host_band_gap_eV": 4.88, "stable_charges": null, "transition_levels": [{"charges": "+1/0", "above_valence_band_eV": 3.0, "below_conduction_band_eV": 1.88}, {"charges": "0/-1", "above_valence_band_eV": null, "below_conduction_band_eV": null}]}, "structure": {"cell": {"a": 5.781, "b": 8.639, "c": 7.165}, "sites": [["Y", "4a", 0, 0, 0], ["V", "4c", 0, 0.3648, 0.25], ["O", "8f", 0, 0.2555, 0.0582], ["O", "8g", 0.2452, 0.9757, 0.25]], "relaxed_in": "r²SCAN", "starting_structure": "a calculated one from the Open Quantum Materials Database"}, "ground_state": {"method": "r²SCAN", "program": "our DFT code", "energy_above_hull_meV_per_atom": 97, "magnetic_order": "none"}, "notes_on_the_results": {"notes": ["VASP then ran HSE06 on three of the defect's structures and on the perfect cell, with the atoms held. Those are the states that were stable in r²SCAN or might become so, and the hybrid hasn't tested any other charge. The valence-band top is the perfect cell's highest level, moved by r²SCAN's step from its k-point to the true top, and the gap of 4.9 eV is HSE06's by our DFT code.", "The study in r²SCAN has these doubts. At a charge of −1, but for the move of the conduction-band bottom to HSE06's, electrons are bound hardly more deeply than in the perfect crystal, if at all, and may lie on the host. So that charge isn't counted. Whether a charge more negative than 0 is stable isn't known, since that turns on an energy that this method can't give. The hybrid ran only on its structures, so a level beside a charge of −1 isn't settled here either.", "As the Fermi level rises through the gap, the defect's charge seems to go from +1 to 0, then −1. (+1/0) lies 3.00 eV above the valence-band top and 1.88 eV below the conduction-band bottom. (0/−1) isn't settled, and came out 4.38 eV above the valence-band top and 0.50 eV below the conduction-band bottom.", "Counting from the valence-band top, the study from r²SCAN's energies, in the same gap, has (+1/0) at 3.38 eV; (0/−1) at 4.36 eV. Not all of that study's levels are settled.", "At a charge of +1, it has 1 V at 2.19 Å and 1 Y at 2.87 Å, where O had 1 V at 1.67 Å and 1 Y at 2.25 Å, and lies 0.5 Å off the site. At a charge of 0, with one unpaired electron and 89% of the atoms' spin on one V, it has 1 V at 2.27 Å and 1 Y at 2.80 Å, where O had 1 V at 1.67 Å and 1 Y at 2.25 Å, and lies 0.5 Å off the site. At a charge of −1, with two unpaired electrons and 94% of the atoms' spin on one V, it has 1 V at 2.32 Å and 1 Y at 2.78 Å, where O had 1 V at 1.67 Å and 1 Y at 2.25 Å, and lies 0.5 Å off the site.", "At a charge of −1, HSE06 leaves a force of 1.8 eV/Å, net of any in the perfect cell, on an atom, so that state might gain up to some tenths of an eV by relaxing.", "The remaining notes are on the crystal's structure and ground state.", "The crystal lies 97 meV per atom above another structure of this formula, a measured one (COD 9009764) in space group I4_1/amd."], "on_the_method": {"known_error": "Twenty donors' levels were 0.13 eV from measured ones on average, but the eight deeper than 0.1 eV were 0.3 off and the worst 1.2."}}, "run_times": {"this_property": ["Our DFT code, r²SCAN single point (12 atoms, 48 k-points): 8 s on 4 vCPUs (Intel Xeon).", "Our DFT code, HSE06 single point with band energies (12 atoms, 32 k-points, bands at 1 k-point): 20 s on 16 vCPUs (AMD EPYC).", "Our DFT code, r²SCAN single point with band energies (12 atoms, 120 k-points, bands at 4 k-points): 14 s on 4 vCPUs (Intel Xeon).", "Our DFT code, r²SCAN DFPT Γ-point phonons, permittivity and Born charges with their ground state (12 atoms, 48 k-points, further k-points of its own for the field's response): 18 s on 16 vCPUs (AMD EPYC).", "pydefect, finite-size charge corrections, 13 runs: 2 to 4 s each on 4 vCPUs (AMD EPYC), summing to 41 s.", "Its runs, timed or not, include those on the perfect crystal, and the semilocal search for the defect's structures."]}}